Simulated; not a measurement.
{"formula": "RbSb2S4", "space_group": "P-1", "property": "electric field gradients and quadrupole couplings", "method": {"name": "r²SCAN+rVV10", "program": "dft", "known_error": "In our tests on 74 crystals, 83 quadrupole couplings of various elements lay typically 10% from the measured ones, and within 25% four times in five, though small ones can be far off."}, "notes": ["The gradients are for atoms at rest. Vzz is the tensor's principal value of largest size. A coupling is the size of eQVzz/h, for the isotope's tabulated quadrupole moment Q (Stone, IAEA, INDC(NDS)-0833, 2021). A site's number counts its element's sites in the structure's order.", "Spin–orbit coupling is left out, which can move the gradients at and beside Sb. In our tests it moved some heavy elements' by next to nothing, and Bi's in Bi₂Se₃ by over half.", "The remaining notes are on the crystal's structure and ground state.", "The gap in r²SCAN+rVV10 is typically 20 to 30% too narrow, by our tests."], "caution": "Some of these results are doubtful; see the notes after them.", "structure": {"cell": {"a": 6.267, "b": 6.727, "c": 9.362, "alpha": 81.13, "beta": 87.52, "gamma": 75.16}, "sites": [["Rb", "2i", 0.1795, 0.1718, 0.0675], ["Sb", "2i", 0.1619, 0.1829, 0.5519], ["Sb", "2i", 0.4282, 0.5968, 0.6768], ["S", "2i", 0.088, 0.4817, 0.7215], ["S", "2i", 0.2114, 0.8484, 0.3978], ["S", "2i", 0.3132, 0.9295, 0.7734], ["S", "2i", 0.3993, 0.5783, 0.0763]], "relaxed_in": "r²SCAN+rVV10", "starting_structure": "a calculated one from the Open Quantum Materials Database"}, "values": {"sites": {"Rb": {"Vzz_1e21_V_per_m2": -2.21, "asymmetry": 0.54, "isotope": "87Rb", "quadrupole_coupling_size_MHz": 7.14, "highest_NQR_line_MHz": 3.74}, "Sb1": {"Vzz_1e21_V_per_m2": -25.7, "asymmetry": 0.2, "Vzz_axis": "at 26° to its shortest bond (to S)", "isotope": "121Sb", "quadrupole_coupling_size_MHz": 338, "highest_NQR_line_MHz": 101}, "Sb2": {"Vzz_1e21_V_per_m2": -23.7, "asymmetry": 0.48, "Vzz_axis": "at 43° to its shortest bond (to S)", "isotope": "121Sb", "quadrupole_coupling_size_MHz": 312, "highest_NQR_line_MHz": 89.7}, "S1": {"Vzz_1e21_V_per_m2": 10.9, "asymmetry": 0.93, "isotope": "33S", "quadrupole_coupling_size_MHz": 18.2, "highest_NQR_line_MHz": 10.3}, "S2": {"Vzz_1e21_V_per_m2": 11.4, "asymmetry": 0.54, "isotope": "33S", "quadrupole_coupling_size_MHz": 19.1, "highest_NQR_line_MHz": 10.0}, "S3": {"Vzz_1e21_V_per_m2": -13.4, "asymmetry": 0.59, "isotope": "33S", "quadrupole_coupling_size_MHz": 22.5, "highest_NQR_line_MHz": 11.9}, "S4": {"Vzz_1e21_V_per_m2": 23.5, "asymmetry": 0.83, "isotope": "33S", "quadrupole_coupling_size_MHz": 39.5, "highest_NQR_line_MHz": 21.9}}}, "ground_state": {"method": "r²SCAN+rVV10", "program": "dft", "energy_above_hull_meV_per_atom": 0, "magnetic_order": "none"}, "notes_on_the_results": {"notes": ["By Löwdin's projections, Sb1's p orbital along the axis of Vzz holds 0.94 electrons, and the two across it 0.74 each on average; Sb2's p orbital along the axis of Vzz holds 0.98 electrons, and the two across it 0.75 each on average. These counts move charge from anions to cations, so they compare only between sites with like neighbours, and to about 0.03 electron. In our tests such counts followed large changes of a gradient, but not always those of about 10%.", "Where the asymmetry is near 1, Vzz's sign and axis say little."]}, "run_times": {"this_property": ["r²SCAN+rVV10 single point with electric field gradients (14 atoms, 120 k-points): 8 s on 16 vCPUs (AMD EPYC).", "r²SCAN+rVV10 single point (14 atoms, 120 k-points): 10 s on 16 vCPUs (AMD EPYC).", "Together these used 4.8 vCPU-minutes."]}}